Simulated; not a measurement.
{"formula": "SbPO2Cl6", "space_group": "P2_1/c", "property": "relaxed structure and formation energy", "method": {"name": "r²SCAN+rVV10", "program": "dft", "known_error": "On crystals of molecules or chains in our tests, it missed measured formation enthalpies by 0.07 eV per atom and volumes by 3% on average. Its competing phases and elements may have used any of our builds. Put on one zero, their energies agreed within 0.13 meV per atom in nine of ten, but about one magnetic run in fifty ended in another state."}, "notes": ["The values with spin–orbit coupling rest on a further run, with no atom moved. All the others leave it out.", "The hull is built from a list of measured and predicted phases of these elements, in the same method. Most of those were relaxed by a learned potential and then loosely by DFT, which in a few left the potential's cell as it was.", "The cohesive energy is relative to free atoms, and not to free molecules.", "A label such as O1 counts that element's sites, in the structure's order.", "Our list of phases has no other structure of this formula, so none was compared.", "In a crystal of molecules, the gap in r²SCAN+rVV10 was typically 35 to 45% narrower than by G₀W₀ in our tests."], "structure": {"cell": {"a": 8.545, "b": 11.162, "c": 10.818, "beta": 108.53}, "sites": [["Sb", "4e", 0.1941, 0.0399, 0.2338], ["P", "4e", 0.1972, 0.5978, 0.4558], ["O", "4e", 0.0184, 0.6242, 0.3815], ["O", "4e", 0.228, 0.4981, 0.5555], ["Cl", "4e", 0.0406, 0.6374, 0.7105], ["Cl", "4e", 0.1351, 0.0936, 0.4233], ["Cl", "4e", 0.2955, 0.7498, 0.5372], ["Cl", "4e", 0.3183, 0.2217, 0.2169], ["Cl", "4e", 0.3192, 0.5533, 0.3349], ["Cl", "4e", 0.4463, 0.5554, 0.8375]], "relaxed_in": "r²SCAN+rVV10", "before_relaxation": {"source": "a calculated one from the Materials Project", "space_group": "P2_1/c", "cell": {"a": 8.916, "b": 12.055, "c": 11.377, "beta": 108.79}, "sites": [["Sb", "4e", 0.1907, 0.0386, 0.2295], ["P", "4e", 0.1901, 0.5941, 0.4585], ["O", "4e", 0.0187, 0.619, 0.3817], ["O", "4e", 0.2174, 0.5024, 0.5551], ["Cl", "4e", 0.0418, 0.6259, 0.7149], ["Cl", "4e", 0.1398, 0.0976, 0.4105], ["Cl", "4e", 0.2823, 0.7373, 0.5351], ["Cl", "4e", 0.3117, 0.2061, 0.2052], ["Cl", "4e", 0.3152, 0.5522, 0.3484], ["Cl", "4e", 0.4348, 0.5503, 0.8302]]}}, "values": {"formation_energy_eV_per_atom": -1.287, "energy_above_hull_meV_per_atom": 0, "cohesive_energy_eV_per_atom": 3.28, "band_gap_eV": 2.82, "gap_is_direct": true, "least_direct_gap_eV": 2.82, "density_g_per_cm3": 2.7, "volume_Å3_per_atom": 24.46, "magnetic_order": "none", "formation_energy_with_spin_orbit_eV_per_atom": -1.283, "band_gap_with_spin_orbit_eV": 2.82, "least_direct_gap_with_spin_orbit_eV": 2.82, "dimensions_of_bonding": 0, "is_polar": false, "nearest_neighbours_Å": {"P–O": 1.51, "P–Cl": 1.97, "Sb–O": 2.07, "Sb–Cl": 2.32}, "neighbours": {"Sb": "2 O at 2.07 and 2.08 Å (84° apart) and 4 Cl (1 at 2.32 and 3 at 2.34 Å) [SbO₂Cl₄ octahedron, angles 84 to 97°]", "P": "2 O at 1.51 Å (116° apart) and 2 Cl at 1.97 and 1.98 Å", "O1 and O2": "1 P at 1.51 Å and 1 Sb at 2.07 to 2.08 Å (P–O–Sb 140 to 141°)", "Cl1, Cl2, Cl4 and Cl6": "1 Sb at 2.32 to 2.34 Å", "Cl3 and Cl5": "1 P at 1.97 to 1.98 Å"}, "lowest_mixture_of_other_formulas": [{"formula": "SbCl5", "space_group": "P2_1/c", "share_of_atoms": 0.4, "formation_energy_eV_per_atom": -0.907, "structure_is_from": "the Materials Project"}, {"formula": "SbPOCl8", "space_group": "Pnma", "share_of_atoms": 0.367, "formation_energy_eV_per_atom": -1.109, "structure_is_from": "the Materials Project"}, {"formula": "P2O5", "space_group": "Pnma", "share_of_atoms": 0.233, "formation_energy_eV_per_atom": -2.163, "structure_is_from": "the Materials Project"}], "energy_above_that_mixture_meV_per_atom": -12}, "notes_on_the_results": {"notes": ["DFT reaches this structure both by itself and after a learned potential has taken the relaxation's first steps. No distortion of lower symmetry was looked for, except any that an order of spins or orbitals brings, so the crystal may be unstable against one.", "Through its 2 O and 4 Cl, Sb shares corners with 2 P. Through its 2 O and 2 Cl, P shares corners with 2 Sb.", "The strongest bonds, judged by their lengths, form separate Sb₂P₂O₄Cl₁₂ groups, and the shortest contact between those is O–Cl at 3.28 Å.", "The formation energy is relative to rhombohedral Sb, black P (measured enthalpies usually start from red P or else from white P, which lies higher), O₂ molecules and Cl₂ molecules.", "The relaxed crystal is itself among the listed phases, one from the Materials Project, and the Materials Project or the COD lists a sample in its space group.", "No moments survive from a start with parallel spins.", "The band gap is direct, at Γ. The valence bands are as high at the zone-boundary point k = (0.5, 0, 0), to within 0.01 eV. Here k is in the reciprocal axes of the conventional cell."]}, "run_times": {"relaxation_and_ground_state": ["The learned potential PET-MAD, first guess at the structure, which DFT may not use (40 atoms): 17 s on 4 vCPUs (Intel Xeon).", "r²SCAN+rVV10 single point, 2 runs (40 atoms, 12 k-points, spin-polarised): 19 to 23 s each on 16 vCPUs (AMD EPYC).", "r²SCAN+rVV10 single point (40 atoms, 6 k-points): 32 s on 4 vCPUs (Intel Xeon).", "r²SCAN+rVV10 relaxation, 4 runs (40 atoms): from 8 s (6 k-points, 2 steps) to 44 s (12 k-points, 9 steps) on 16 vCPUs, summing to 1.7 min.", "r²SCAN+rVV10 single point with band energies, 3 runs (40 atoms, 12 k-points): from 13 s (bands at 10 k-points) to 36 s (bands at 55 k-points) on 16 vCPUs (AMD EPYC), summing to 66 s.", "r²SCAN+rVV10+SOC single point with band energies (40 atoms, 6 k-points, bands at 11 k-points): 19 s on 16 vCPUs (AMD EPYC).", "Together these used 65 vCPU-minutes."]}}